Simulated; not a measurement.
{"formula": "Sn4Se3S", "space_group": "Pm", "property": "band gap", "method": {"name": "HSE06, without phonons or spin–orbit coupling, but for the values that name the coupling", "program": "dft"}, "notes": ["HSE06's band edges were sought on its k-mesh, at points where the ground state's bands lie at or near their edges, and where its own levels pointed to a narrower gap. So a place that symmetry doesn't fix is usually taken from those bands, and is only rough.", "The change that spin–orbit coupling makes to the gap is from HSE06 made self-consistent with it.", "Coordinates of k are in the reciprocal axes of the conventional cell."], "values": {"band_gap_eV": 0.99, "gap_type": "indirect", "valence_top_at": "near k = (0.46, 0, −0.17)", "conduction_bottom_at": "near k = (0, 0.33, 0)", "least_direct_gap_eV": 1.35, "least_direct_gap_at": "near k = (0, 0.31, 0)", "band_gap_with_spin_orbit_eV": 0.96, "least_direct_gap_with_spin_orbit_eV": 1.29}, "measured": ["Measured on Sn4Se3S (alloy, Pnma): band gap 0.99 eV (77 K).", "Measured on Sn4Se3S (alloy, Pnma): band gap 0.94 eV (300 K)."], "structure": {"cell": {"a": 4.559, "b": 4.079, "c": 11.425, "beta": 90.15}, "sites": [["Sn", "1a", 0, 0, 0], ["Sn", "1a", 0.2405, 0, 0.502], ["Sn", "1b", 0.4662, 0.5, 0.2595], ["Sn", "1b", 0.7451, 0.5, 0.7711], ["Se", "1a", 0.3438, 0, 0.7416], ["Se", "1a", 0.8715, 0, 0.2362], ["Se", "1b", 0.8398, 0.5, 0.5332], ["S", "1b", 0.3674, 0.5, 0.0335]], "relaxed_in": "r²SCAN+rVV10", "starting_structure": "a calculated one from the Open Quantum Materials Database"}, "ground_state": {"method": "r²SCAN+rVV10", "program": "dft", "energy_above_hull_meV_per_atom": 3, "band_gap_eV": 0.83, "band_gap_with_spin_orbit_eV": 0.8, "magnetic_order": "none"}, "notes_on_the_results": {"on_the_method": {"known_error": "In our tests on 27 semiconductors to which it gave under 1 eV, HSE06 missed the measured gap by 0.2 eV on average."}}, "run_times": {"this_property": ["HSE06 single point with band energies, 2 runs (8 atoms): 13 s (18 k-points, bands at 2 k-points) and 41 s (72 k-points, bands at 8 k-points) on 16 vCPUs (AMD EPYC).", "HSE06+SOC single point with band energies (8 atoms, 18 k-points, bands at 2 k-points): 2.6 min on 16 vCPUs (AMD EPYC).", "Together these used 55 vCPU-minutes."]}}